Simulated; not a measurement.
{"formula": "HfV6Ge6", "space_group": "P6/mmm", "property": "Bader charges", "method": {"name": "r²SCAN, with Bader's analysis of the density", "program": "our DFT code", "known_error": "In our tests on over 100 crystals, our DFT code's and VASP's mean charges of an element differed by 0.01 e in the median, and by about 0.3 e at most, in perchlorates, where our DFT code's match a calculation with all the electrons."}, "notes": ["Sites are numbered by element in the order of the structure's list, and are given only where an element's atoms differ by 0.05 e or more.", "A Bader charge is not an oxidation state: in a salt it's usually smaller, and in an alloy it also counts how the atoms share the space.", "Our own script averages the atoms' charges, and gives any maximum of the density on a bond between two like atoms of a non-metal or metalloid to those atoms.", "Electrons between the atoms, as in an electride, count as an atom's unless the density has a maximum there.", "The values leave out spin–orbit coupling."], "structure": {"cell": {"a": 5.15, "c": 8.391}, "sites": [["Hf", "1a", 0, 0, 0], ["V", "6i", 0.5, 0, 0.2488], ["Ge", "2c", "1/3", "2/3", 0], ["Ge", "2d", "1/3", "2/3", 0.5], ["Ge", "2e", 0, 0, 0.3375]], "relaxed_in": "r²SCAN", "starting_structure": "a calculated one from the Alexandria database"}, "values": {"mean_charges_e": {"Hf": 1.54, "V": 0.68, "Ge": -0.94}, "charges_of_unlike_sites_e": {"Ge1": -1.3, "Ge2": -0.65, "Ge3": -0.87}, "mean_basin_volumes_Å3": {"Hf": 14.6, "V": 10.9, "Ge": 18.7}}, "ground_state": {"method": "r²SCAN", "program": "our DFT code", "energy_above_hull_meV_per_atom": 0, "magnetic_order": "none"}, "run_times": {"this_property": ["Our DFT code, r²SCAN single point with Bader charges (13 atoms, 600 k-points): 43 s on 4 vCPUs (AMD EPYC)."]}}